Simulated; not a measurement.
{"formula": "Ag2CdSnTe4", "space_group": "I-42m", "property": "second-order optical susceptibility", "method": {"name": "r²SCAN perturbation theory to third order, for the electrons at low frequency with the ions held, on the structure from r²SCAN+rVV10", "program": "The DFT code, with our own scripts for the figures over directions", "known_error": "The error of these figures isn't known, since our tests against measurement counted no such run."}, "notes": ["The response has local fields but no excitons, and keeps r²SCAN's own gap, which is about 0.2 eV on its k-mesh, though a mesh can miss the band edges.", "A direction in square brackets is a lattice vector's.", "The remaining notes are on the crystal's structure and ground state.", "r²SCAN+rVV10 puts Cu's and Ag's filled d levels too high, so such a compound's gap is typically 0.6 to 1.1 eV too narrow, and can close.", "With spin–orbit coupling a gap in r²SCAN+rVV10 is usually too narrow, so it needn't be nearer the real one than the gap without."], "caution": "Some of these results are doubtful; see the notes after them.", "values": {"powder_d_pm_per_V": null, "largest_d_with_pump_and_harmonic_polarised_alike_pm_per_V": null}, "structure": {"cell": {"a": 6.414, "c": 12.947}, "sites": [["Ag", "4d", 0, 0.5, 0.25], ["Cd", "2a", 0, 0, 0], ["Sn", "2b", 0, 0, 0.5], ["Te", "8i", 0.2458, 0.2458, 0.3713]], "relaxed_in": "r²SCAN+rVV10", "starting_structure": "a calculated one, made by putting other elements into a structure from the Materials Project or the Crystallography Open Database and relaxing it with the learned potential PET-OMat"}, "ground_state": {"method": "r²SCAN+rVV10", "program": "dft", "energy_above_hull_meV_per_atom": 26, "magnetic_order": "none"}, "notes_on_the_results": {"notes": ["This run failed a check, so its figures are only in these notes, as calculated, and aren't given as values. In r²SCAN+rVV10 the gap is only 0.15 eV, under our limit of 0.3 eV, below which a response of third order may be far off. In r²SCAN+rVV10 the least direct gap is only 0.15 eV, under our limit of 0.7 eV, below which a response of third order depends strongly on the gap, and may not be converged.", "d = χ⁽²⁾/2 in pm/V, with x, y and z along a, b and c: d₁₄ = −745, and symmetry gives the rest.", "Kurtz and Perry's root mean square over orientations, as for a powder, is 630 pm/V. With the pump and its harmonic polarised alike, d reaches 860 pm/V, along [221].", "The electrons' refractive index at low frequency is 3.478 for light polarised across c and 3.510 along it. Miller's ratio, the powder's d over the cube of the mean susceptibility of 11.2, is 0.452 pm/V. The run bounds its own numerical error at 2.38 pm/V in an entry of d.", "Spin–orbit coupling, which this response leaves out, closes the crystal's calculated gap, and if it closes the real one these values don't hold."]}, "run_times": {"this_property": ["r²SCAN DFPT Raman tensors and χ⁽²⁾ with their ground state (8 atoms, 4×4×4 k-mesh, 7×7×7 k-mesh for the density and further k-points of its own for the field's response): 18 min on 16 vCPUs (AMD EPYC)."]}}